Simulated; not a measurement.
{"formula": "Hf2Al3Si2", "space_group": "C2/m", "property": "electric field gradients and quadrupole couplings", "method": {"name": "r²SCAN", "program": "dft", "known_error": "In our tests on 74 crystals, 83 quadrupole couplings of various elements lay typically 10% from the measured ones, and within 25% four times in five, though small ones can be far off."}, "notes": ["The gradients are for atoms at rest. Vzz is the tensor's principal value of largest size. A coupling is the size of eQVzz/h, for the isotope's tabulated quadrupole moment Q (Stone, IAEA, INDC(NDS)-0833, 2021). A site's number counts its element's sites in the structure's order.", "Spin–orbit coupling is left out, which can move the gradients at and beside Hf. In our tests it moved some heavy elements' by next to nothing, and Bi's in Bi₂Se₃ by over half."], "caution": "Some of these results are doubtful; see the notes after them.", "values": {"sites": {"Hf": {"Vzz_1e21_V_per_m2": -12.9, "asymmetry": 0.13, "isotope": "177Hf", "quadrupole_coupling_size_MHz": 1055, "highest_NQR_line_MHz": 226}, "Al1": {"Vzz_1e21_V_per_m2": 1.82, "asymmetry": 0.61, "Vzz_axis": "at 47° to its shortest bond (to Si)", "isotope": "27Al", "quadrupole_coupling_size_MHz": 6.45, "highest_NQR_line_MHz": 1.82}, "Al2": {"Vzz_1e21_V_per_m2": 0.91, "asymmetry": 0.32, "Vzz_axis": "at 50° to its shortest bond (to Si)", "isotope": "27Al", "quadrupole_coupling_size_MHz": 3.22, "highest_NQR_line_MHz": 0.947}, "Si": {"Vzz_1e21_V_per_m2": 0.89, "asymmetry": 0.79}}}, "structure": {"cell": {"a": 9.529, "b": 3.832, "c": 6.305, "beta": 97.31}, "sites": [["Hf", "4i", 0.3788, 0, 0.6743], ["Al", "2a", 0, 0, 0], ["Al", "4i", 0.3048, 0, 0.1322], ["Si", "4i", 0.096, 0, 0.6358]], "relaxed_in": "r²SCAN", "starting_structure": "a calculated one from the Alexandria database"}, "ground_state": {"method": "r²SCAN", "program": "dft", "energy_above_hull_meV_per_atom": 76, "magnetic_order": "none"}, "notes_on_the_results": {"notes": ["By Löwdin's projections, Al1's p orbital along the axis of Vzz holds 0.61 electrons, and the two across it 0.75 each on average; Al2's p orbital along the axis of Vzz holds 0.70 electrons, and the two across it 0.76 each on average. These counts move charge from anions to cations, so they compare only between sites with like neighbours, and to about 0.03 electron. In our tests an imbalance of under 0.2 electron followed the gradient poorly.", "At Hf and Si, a coarser mesh of k-points may change the gradient by up to a quarter, or by 0.04 × 10²¹ V/m² where it is small."]}, "run_times": {"this_property": ["r²SCAN single point with electric field gradients, 2 runs (7 atoms): 15 s (1,620 k-points) and 24 s (3,750 k-points) on 16 vCPUs (AMD EPYC).", "r²SCAN single point (7 atoms, 784 k-points): 12 s on 16 vCPUs (AMD EPYC).", "Together these used 14 vCPU-minutes."]}}